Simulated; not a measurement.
{"formula": "C2H8BrN", "space_group": "C2/c", "property": "effective masses", "method": {"name": "r²SCAN+rVV10 without spin–orbit coupling or phonons, as the bare bands' conductivity masses, averaged over each edge's carriers at 300 K", "program": "The DFT code and BoltzTraP2 26.3.1", "known_error": "We have no test on crystals of molecules, whose masses depend strongly on the functional, and whose real carriers often hop as small polarons."}, "notes": ["A carrier's mass is the harmonic mean over directions.", "The distance to the next band is the least at one k-point, among the states within 0.1 eV of the edge.", "Coordinates of k are in the reciprocal axes of the conventional cell.", "The remaining notes are on the crystal's structure and ground state.", "In a crystal of molecules, the gap in r²SCAN+rVV10 was typically 35 to 45% narrower than by G₀W₀ in our tests."], "values": {"electron_mass_mₑ": 1.1, "electron_masses_by_direction_mₑ": {"at 17° from c": 0.88, "at 17° from the normal to the bc plane": 1.1, "along b": 1.3}, "electron_density_of_states_mass_mₑ": 1.0, "effective_density_of_conduction_states_at_300_K_per_cm3": 2.6e+19, "conduction_bottom_at": "Γ", "distance_to_the_next_conduction_band_eV": 0.25, "hole_mass_mₑ": 3.0, "hole_masses_by_direction_mₑ": {"at 15° from [101]": 1.6, "at 17° from [10−1]": 3.7, "along b": 8.6}, "hole_density_of_states_mass_mₑ": 3.4, "effective_density_of_valence_states_at_300_K_per_cm3": 1.6e+20, "valence_top_at": "zone-boundary point k = (1, 0, 0)", "distance_to_the_next_valence_band_eV": 0.0}, "structure": {"cell": {"a": 13.714, "b": 5.362, "c": 13.204, "beta": 93.2}, "sites": [["C", "8f", 0.0669, 0.1734, 0.1373], ["C", "8f", 0.1354, 0.2131, 0.5675], ["H", "8f", -0.0049, 0.0877, 0.1401], ["H", "8f", 0.0632, 0.2978, 0.5661], ["H", "8f", 0.0745, 0.2609, 0.0638], ["H", "8f", 0.0783, 0.3094, 0.1981], ["H", "8f", 0.1465, 0.1195, 0.4959], ["H", "8f", 0.136, 0.1151, 0.719], ["H", "8f", 0.1916, 0.3538, 0.5826], ["H", "8f", 0.2115, 0.0532, 0.1515], ["N", "8f", 0.1419, 0.0249, 0.6498], ["Br", "8f", 0.1333, 0.3396, 0.8615]], "relaxed_in": "r²SCAN+rVV10", "starting_structure": "a measured one from the Crystallography Open Database"}, "ground_state": {"method": "r²SCAN+rVV10", "program": "dft", "energy_above_hull_meV_per_atom": 85, "magnetic_order": "none"}, "notes_on_the_results": {"notes": ["The remaining notes are on the crystal's structure and ground state.", "Another structure of this formula, one from the Materials Project in space group P2_1/m, made of separate Br and C₂H₈N groups whose atoms are bonded differently, lies 38 meV per atom below the crystal."]}, "run_times": {"this_property": ["r²SCAN+rVV10 single point with band energies, 6 runs (48 atoms, 24 k-points): from 11 s (bands at 35 k-points) to 37 s (bands at 320 k-points) on 16 vCPUs (Intel Xeon), summing to 2.5 min.", "BoltzTraP2, band interpolation and Boltzmann transport (48 atoms, 10 bands, 509 irreducible k-points): 15 s on 4 vCPUs (AMD EPYC).", "Together these used 41 vCPU-minutes."]}}